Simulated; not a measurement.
{"formula": "GeSe", "space_group": "P6_3mc", "property": "spontaneous polarisation and its reversal", "method": {"name": "r²SCAN+rVV10, by the Berry phase along a path from a relaxed non-polar structure, at 0 K", "program": "The DFT code, with our own scripts for that structure, the path, the branch and the barrier", "known_error": "The error of these figures isn't known, since our tests against measurement counted no such run."}, "notes": ["The search went on to far references, which take a large shear, or a shift of over 1.2 Å for some atom or 0.56 Å as a root mean square.", "Of four far references that were found, DFT was given only the one that a learned potential, PET-OMat, chose after relaxing each itself. No value here is the potential's."], "caution": "The crystal's structure or ground state is in some doubt; see the notes after the results.", "values": {"spontaneous_polarisation_μC_per_cm2": null, "switching_barrier_upper_bound_meV_per_atom": null, "polar_well_depth_upper_bound_meV_per_atom": null, "ideal_switching_field_upper_bound_MV_per_cm": null}, "structure": {"cell": {"a": 3.753, "c": 15.551}, "sites": [["Ge", "2a", 0, 0, 0], ["Ge", "2b", "1/3", "2/3", 0.1247], ["Se", "2b", "1/3", "2/3", 0.414], ["Se", "2b", "1/3", "2/3", 0.7108]], "relaxed_in": "r²SCAN+rVV10", "starting_structure": "a calculated one from the Open Quantum Materials Database"}, "ground_state": {"method": "r²SCAN+rVV10", "program": "dft", "energy_above_hull_meV_per_atom": 0, "magnetic_order": "none"}, "notes_on_the_results": {"notes": ["This run failed a check, so its figures are only in these notes, as calculated, and aren't given as values. In r²SCAN+rVV10 the crystal's own gap is only 0.08 eV, under our limit of 0.15 eV, below which a Berry phase may not be converged.", "The polarisation came out under 0.3 μC/cm². The polarisation is the change from the reference, a non-polar structure halfway to the reversed crystal, on the one branch that the Berry phase follows over 7 points of a path from there to the crystal, which are interpolated and not relaxed. It is the charge that this route carries, and one that moves other atoms, or turns whole molecules, can give another size or the opposite sign.", "Relaxed with its symmetry held, the reference has space group Cmce, and came out 4.2 meV per atom above the crystal.", "With its own axes and origin, it has a = 3.762 Å, b = 6.48 Å and c = 15.799 Å, with Ge at 8f (0, 0.1665, 0.0614) and Se at 8f (0, 0.0005, 0.3539).", "Barrier to reversal: 4.2 meV per atom, since the reference is the top of the path. Another route could be easier.", "No switching field is given, since that needs a clear barrier, and a polarisation that is sizeable and grows steadily all along the path.", "The path has a gap at every point that was calculated, and the reference's is 0.06 eV.", "A far one, in space group C2/c, lies 160 meV per atom above the crystal. It gives no polarisation, since it has no gap, or nearly none, in r²SCAN+rVV10 (whose gaps are usually too narrow).", "The remaining notes are on the crystal's structure and ground state.", "In r²SCAN+rVV10, a gap as narrow as this crystal's is often half the real one, or less."]}, "run_times": {"this_property": ["r²SCAN+rVV10 relaxation, 5 runs (8 atoms): from 13 s (128 k-points, 6 steps) to 30 s (480 k-points, 7 steps) on 16 vCPUs (AMD EPYC), summing to 91 s.", "r²SCAN+rVV10 single point with band energies (8 atoms, 128 k-points, bands at 130 k-points): 9 s on 16 vCPUs (AMD EPYC).", "r²SCAN+rVV10 single point with band energies (8 atoms, 128 k-points, bands at 20 k-points): 15 s on 4 vCPUs (AMD EPYC).", "r²SCAN+rVV10 single point with Berry-phase polarisation, 7 runs (8 atoms, 363 k-points): 54 s to 2.2 min each on 4 vCPUs (AMD EPYC), summing to 11 min.", "The learned potential PET-OMat, screening of polarisation-switching paths (8 atoms, 4 paths): 19 s on 4 vCPUs (Intel Xeon).", "Together these used 71 vCPU-minutes."]}}